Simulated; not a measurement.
{"formula": "NaH3Se2O6", "space_group": "P2_1/c", "property": "spin–orbit splittings at the band edges", "method": {"name": "r²SCAN with spin–orbit coupling", "program": "dft", "known_error": "In our tests on 11 semiconductors with no atom heavier than tellurium, r²SCAN's split-off energies were typically 5% under the measured ones (in Carrier and Wei, arXiv:cond-mat/0403409), while its gaps are usually too narrow, and its spin splittings have had only one test against measurement (Sakano et al., arXiv:1205.3005)."}, "notes": ["The bands, and so the gap, were made self-consistent with spin–orbit coupling, with no atom moved.", "The crystal has an inversion, which with time reversal keeps every level twofold, so no band's spins are split.", "Coordinates of k are in the reciprocal axes of the conventional cell.", "The remaining notes are on the crystal's structure and ground state.", "The gap in r²SCAN is typically 20 to 30% too narrow, by our tests."], "structure": {"cell": {"a": 4.338, "b": 6.266, "c": 11.144, "beta": 109.01}, "sites": [["Na", "2a", 0, 0, 0], ["H", "2c", 0, 0, 0.5], ["H", "4e", 0.1904, 0.0628, 0.8099], ["Se", "4e", 0.3067, 0.6378, 0.8476], ["O", "4e", 0.0264, 0.1835, 0.7946], ["O", "4e", 0.1108, 0.6485, 0.9588], ["O", "4e", 0.4555, 0.6161, 0.361]], "relaxed_in": "r²SCAN", "starting_structure": "a calculated one from the Materials Project"}, "values": {"r²SCAN_gap_without_the_coupling_eV": 4.72, "r²SCAN_gap_with_the_coupling_eV": 4.71, "valence_top_at": "Γ", "conduction_bottom_at": "near k = (0, 0.33, 0)", "valence_spin_splitting_meV": 0, "valence_spin_splitting_coefficient_α_eV_Å": 0, "conduction_spin_splitting_meV": 0, "conduction_spin_splitting_coefficient_α_eV_Å": 0}, "measured": ["Measured: optical gap 4.9 eV (single crystal, 298 K, approximate value, optical absorption edge)."], "ground_state": {"method": "r²SCAN", "program": "dft", "energy_above_hull_meV_per_atom": 28, "magnetic_order": "none"}, "notes_on_the_results": {"notes": ["Without the coupling, neither edge is a threefold level that lies clear of the other bands, so no split-off energy is given.", "The remaining notes are on the crystal's structure and ground state.", "The crystal lies 28 meV per atom above another structure of this formula, one from the Materials Project in space group Pc."]}, "run_times": {"this_property": ["r²SCAN+SOC single point with band energies (24 atoms, 36 k-points, with a search for the band edges over many further k-points): 27 s on 16 vCPUs (Intel Xeon)."]}}